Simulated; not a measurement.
{"formula": "K5Li2EuF10", "space_group": "Pnma", "property": "effective masses", "method": {"name": "r²SCAN without spin–orbit coupling or phonons, as the bare bands' conductivity masses, averaged over each edge's carriers at 300 K", "program": "The DFT code and BoltzTraP2 26.3.1"}, "notes": ["A carrier's mass is the harmonic mean over directions.", "The distance to the next band is the least at one k-point, among the states within 0.1 eV of the edge.", "A density-of-states mass is that of one band with both spins which would hold as many carriers.", "Spin–orbit coupling on its heavy atoms can change the masses markedly.", "The moments are held in their order, which a real crystal may have lost at 300 K. Another order, even of nearly the same energy, can halve or double a heavy mass.", "Values are capped at 50 mₑ. A heavier mass is only rough, and the interpolation's noise can make it far too light.", "The remaining notes are on the crystal's structure and ground state.", "r²SCAN puts Eu's filled 4f levels too high, which narrows the gap of a compound of divalent Eu or closes it, and its volume can be 5% too small. It also binds trivalent Eu too weakly, by about 0.6 eV for each Eu atom beyond its usual error, in our test against measurement.", "Beside the open 4f shell of trivalent Ce, Eu or Yb, the gap in r²SCAN usually opens at the 4f levels, and was 4 to 8 times too narrow in our tests on five oxides.", "r²SCAN can choose the wrong magnetic order, or give one to a crystal that really has none."], "caution": "Some of these results are doubtful; see the notes after them.", "values": {"electron_mass_mₑ": "over 50", "electron_masses_by_direction_mₑ": {"along c": "over 50", "along b": "over 50", "along a": "over 50"}, "electron_density_of_states_mass_mₑ": 22, "effective_density_of_conduction_states_at_300_K_per_cm3": 2.6e+21, "conduction_bottom_at": "Γ", "distance_to_the_next_conduction_band_of_its_spin_eV": 0.0, "distance_to_the_conduction_bottom_of_the_other_spin_eV": 3.74, "hole_mass_mₑ": "over 50", "hole_masses_by_direction_mₑ": {"along b": "over 50", "along c": "over 50", "along a": "over 50"}, "hole_density_of_states_mass_mₑ": 42, "effective_density_of_valence_states_at_300_K_per_cm3": 6.9e+21, "valence_top_at": "Γ", "distance_to_the_next_valence_band_of_its_spin_eV": 0.0, "distance_to_the_valence_top_of_the_other_spin_eV": 0.97}, "structure": {"cell": {"a": 20.379, "b": 7.722, "c": 6.827}, "sites": [["K", "4c", 0.1378, 0.25, 0.064], ["K", "8d", 0.0431, 0.5218, 0.7471], ["K", "8d", 0.2171, 0.025, 0.5708], ["Li", "4c", 0.0778, 0.25, 0.4713], ["Li", "4c", 0.3269, 0.25, 0.3421], ["Eu", "4c", 0.3929, 0.25, 0.7613], ["F", "4c", 0.1269, 0.25, 0.6887], ["F", "4c", 0.2402, 0.25, 0.2898], ["F", "4c", 0.2819, 0.25, 0.8031], ["F", "4c", 0.3684, 0.25, 0.1038], ["F", "4c", 0.4805, 0.25, 0.5428], ["F", "4c", 0.4913, 0.25, 0.9519], ["F", "8d", 0.0901, 0.0381, 0.3472], ["F", "8d", 0.1469, 0.5747, -0.0012]], "relaxed_in": "r²SCAN", "starting_structure": "a measured one from the Crystallography Open Database"}, "ground_state": {"method": "r²SCAN", "program": "dft", "energy_above_hull_meV_per_atom": 0, "magnetic_order": "ferromagnetic", "kind_of_order_is_decided_in_this_method": false}, "notes_on_the_results": {"notes": ["Electrons, whose edge lies at Γ: 340 mₑ along c, 1100 along b and 40000 along a, with a harmonic mean of 770. Their density-of-states mass, that of one band with both spins which would hold as many carriers as all their valleys do, is 22.1 mₑ. Four bands of one spin meet at the edge, to within 5 meV. The other spin's edge lies about 3.74 eV higher.", "Holes, whose edge lies at Γ: 1600 mₑ along b, 7600 along c and 9300 along a, with a harmonic mean of 3500. Their density-of-states mass, that of one band with both spins which would hold as many carriers as all their valleys do, is 42.3 mₑ. Two bands of one spin meet at the edge, to within 5 meV. The other spin's edge lies about 0.97 eV lower.", "The gap of these bands, 1.02 eV, is well under HSE06's, 5.10, so their edges may be other states than the real ones, or have other shapes.", "The interpolation failed our checks on a uniform k-mesh of 60 points, so these masses are from one of 378, with any finer points near the band edges.", "The remaining notes are on the crystal's structure and ground state.", "Its Eu has a moment of about 6 μB, which marks it as trivalent, or nearly so. The real trivalent ion has no moment in its ground state, since its orbital moment, which is left out here, cancels its spin. r²SCAN also puts its one empty majority-spin 4f level at or just above the Fermi level, which closes any real gap or makes it far too narrow.", "The magnetic order is undecided, since the lowest states are too close to rank with confidence."], "on_the_method": {"known_error": "We have no test on magnets or on bands as narrow as its electrons' and holes', whose masses depend strongly on the functional, and whose real carriers often hop as small polarons."}}, "run_times": {"this_property": ["r²SCAN single point with band energies, 24 runs (72 atoms, 48 k-points, spin-polarised): from 2.1 min (bands at 18 k-points) to 11 min (bands at 108 k-points) on 16 vCPUs, summing to 2.3 h.", "BoltzTraP2, band interpolation and Boltzmann transport, 3 runs (72 atoms, 16 bands): from 3 s (18 irreducible k-points) to 4 s (80 irreducible k-points) on 4 vCPUs (Intel Xeon), summing to 10 s.", "Together these used 37 vCPU-hours."]}}